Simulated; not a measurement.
{"formula": "SrSi2B2O8", "space_group": "Pnma", "property": "electronic permittivity and Born charges", "method": {"name": "HSE06 perturbation theory, with the ions held, on the structure from r²SCAN", "program": "dft", "known_error": "In our tests of HSE06 on 19 crystals without moments, the electronic permittivity was typically 2% from the measured one, and at worst 35% too low."}, "notes": ["The indices and the reflectance, at normal incidence, hold well below the gap and above the vibrations, and the polarisability is by Clausius and Mossotti's relation. A single permittivity is a mean over directions, and the single index and the reflectance follow from the mean electronic permittivity. The principal indices are listed lowest first, and the birefringence is their spread.", "Tensors have x along a and y in the plane of a and b, and a Born tensor is that of the atom at its site's listed position, with a row for each direction of the field. An element's sites are numbered in the structure's order.", "The structure's stability wasn't tested in HSE06.", "The remaining notes are on the crystal's structure and ground state.", "The gap in r²SCAN is typically 20 to 30% too narrow, by our tests."], "structure": {"cell": {"a": 8.154, "b": 7.93, "c": 8.94}, "sites": [["Sr", "4c", 0.1127, 0.25, 0.0786], ["Si", "8d", 0.0611, 0.059, 0.6914], ["B", "8d", 0.235, 0.0819, 0.4158], ["O", "4c", 0.3048, 0.25, 0.4124], ["O", "4c", 0.4924, 0.25, 0.8268], ["O", "8d", 0.0895, 0.0726, 0.3213], ["O", "8d", 0.1344, 0.0359, 0.8594], ["O", "8d", 0.2007, 0.0176, 0.568]], "relaxed_in": "r²SCAN", "starting_structure": "a measured one from the Crystallography Open Database"}, "values": {"electronic_permittivity": 2.6, "refractive_index": 1.61, "principal_refractive_indices": [1.609, 1.616, 1.616], "birefringence": 0.007, "reflectance_below_the_gap": 0.055, "electronic_polarisability_Å3_per_formula_unit": 12.0, "electronic_permittivity_tensor": [[2.59, 0, 0], [0, 2.61, 0], [0, 0, 2.61]], "born_charges_e": [{"site": "Sr", "mean": 2.53, "tensor": [[2.4, 0, -0.18], [0, 2.63, 0], [-0.13, 0, 2.55]]}, {"site": "Si", "mean": 3.25, "tensor": [[3.19, 0.28, 0.12], [-0.05, 3.27, -0.19], [-0.09, 0.03, 3.31]]}, {"site": "B", "mean": 2.58, "tensor": [[2.6, 0, -0.02], [0.18, 2.56, 0.06], [-0.17, -0.04, 2.57]]}, {"site": "O1", "mean": -1.79, "tensor": [[-1.62, 0, 0], [0, -2.66, 0], [0.05, 0, -1.1]]}, {"site": "O2", "mean": -1.73, "tensor": [[-1.21, 0, 0.04], [0, -2.83, 0], [-0.01, 0, -1.14]]}, {"site": "O3", "mean": -1.77, "tensor": [[-2.25, -0.54, -0.49], [-0.51, -1.45, 0.04], [-0.41, 0.03, -1.61]]}, {"site": "O4", "mean": -1.79, "tensor": [[-1.72, 0.41, -0.51], [0.39, -1.59, 0.25], [-0.49, 0.18, -2.04]]}, {"site": "O5", "mean": -1.78, "tensor": [[-1.59, 0.16, 0.48], [0.15, -1.35, 0.19], [0.59, 0.18, -2.38]]}]}, "measured": ["Measured: refractive index 1.627 (at 589 nm, middle principal value).", "Measured: refractive index 1.597 (at 589 nm, least principal value)."], "ground_state": {"method": "r²SCAN", "program": "dft", "energy_above_hull_meV_per_atom": 0, "magnetic_order": "none"}, "run_times": {"this_property": ["HSE06 single point (52 atoms, 4 k-points): 20 s on 16 vCPUs (AMD EPYC).", "HSE06 DFPT permittivity and Born charges with their ground state (52 atoms, 4 k-points): 10 min on 16 vCPUs (AMD EPYC).", "Together these used 2.9 vCPU-hours."]}}